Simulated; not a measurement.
{"formula": "Ti2MoNi", "space_group": "P4/mmm", "property": "electric field gradients and quadrupole couplings", "method": {"name": "r²SCAN", "program": "our DFT code", "known_error": "In our tests on 74 crystals, 83 quadrupole couplings of various elements lay typically 10% from the measured ones, and within 25% four times in five, though small ones can be far off."}, "notes": ["The gradients are for atoms at rest. Vzz is the tensor's principal value of largest size. A coupling is the size of eQVzz/h, for the isotope's tabulated quadrupole moment Q (Stone, IAEA, INDC(NDS)-0833, 2021).", "The gradient at Ni is less sure than the known error says. In our repeats of gradients over 0.3 × 10²¹ V/m² that passed our other checks, our DFT code's and VASP's sizes differed by over a quarter at 17 of 48 sites of Ni and 12 of 44 of Ir, against 4% of all others."], "caution": "Some of these results are doubtful; see the notes after them.", "values": {"sites": {"Ti": {"Vzz_1e21_V_per_m2": 2.43, "asymmetry": 0.33, "Vzz_axis": "at right angles to c", "isotope": "49Ti", "quadrupole_coupling_size_MHz": 14.5, "highest_NQR_line_MHz": 3.07}, "Mo": {"Vzz_1e21_V_per_m2": -8.12, "asymmetry": 0.0, "isotope": "95Mo", "quadrupole_coupling_size_MHz": 4.32, "highest_NQR_line_MHz": 1.3}, "Ni": {"Vzz_1e21_V_per_m2": 3.39, "asymmetry": 0.0, "isotope": "61Ni", "quadrupole_coupling_size_MHz": 13.3, "highest_NQR_line_MHz": 6.63}}}, "structure": {"cell": {"a": 4.296, "c": 3.134}, "sites": [["Ti", "2e", 0, 0.5, 0.5], ["Mo", "1a", 0, 0, 0], ["Ni", "1c", 0.5, 0.5, 0]], "relaxed_in": "r²SCAN", "starting_structure": "a calculated one from the Open Quantum Materials Database"}, "ground_state": {"method": "r²SCAN", "program": "our DFT code", "energy_above_hull_meV_per_atom": 21, "magnetic_order": "none"}, "notes_on_the_results": {"notes": ["At Mo and Ni, a coarser mesh of k-points may change the gradient by up to a quarter, or by 0.04 × 10²¹ V/m² where it is small.", "The remaining notes are on the crystal's structure and ground state.", "The crystal lies 21 meV per atom above another structure of this formula, one from the Materials Project in space group Fm-3m."]}, "run_times": {"this_property": ["Our DFT code, r²SCAN single point with electric field gradients (4 atoms, 16,900 k-points): 11 s on 16 vCPUs (AMD EPYC).", "Our DFT code, r²SCAN single point with electric field gradients (4 atoms, 6,664 k-points): 35 s on 4 vCPUs (Intel Xeon).", "Together these used 5.3 vCPU-minutes."]}}